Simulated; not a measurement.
{"formula": "VTe2", "space_group": "R-3m", "property": "orbital make-up of the electronic states", "method": {"name": "r²SCAN+rVV10, with Löwdin's projections of the states", "program": "our DFT code", "known_error": "In our tests on 61 crystals, our DFT code and VASP agreed within 0.05 eV on a centre and 1 point on a share nine times in ten, but another choice of orbitals often changes a share by 10 to 60% of itself, and typically moves a centre by 0.1 eV, or by 0.3 for an early metal's d and 0.7 for a metal's p."}, "notes": ["Our DFT code projects the states on free atoms' orbitals, made orthogonal by Löwdin's method, and our own script averages over energy, so counts and shares are approximate.", "A shell's centre is the mean energy of the middle 80% of its filled states, over all its element's atoms, and its marks are the means around their 10% and 90% points. Its count includes its share of the bonds, so a formally empty shell has one too.", "Energies are from the Fermi level, and states are counted down to −17 eV. A shell may have gaps between its marks, so its centre is a mean and needn't be a level. Weight in a distant band can pull a mark far out, and the centre too.", "Densities of states are of both spins, and are converged to about 5%, except beside narrow peaks and in dips. Those at the Fermi level are averaged over about 0.1 eV, so beside a steep edge they take in its tail.", "The rest of the states lies in shells that aren't named, such as most elements' outer s, or in no orbital, as between the atoms. Most metals' empty p shells aren't projected on, so their neighbours' counts and shares take in part of that weight.", "These states are calculated without spin–orbit coupling, which would split Te 5p.", "The remaining notes are on the crystal's structure and ground state.", "r²SCAN+rVV10 can give a metal moments that are too large, or that the real one lacks, and can choose the wrong order."], "caution": "The crystal's structure or ground state is in some doubt; see the notes after the results.", "structure": {"cell": {"a": 3.618, "c": 82.852}, "sites": [["V", "6c", 0, 0, 0.0416], ["V", "6c", 0, 0, 0.4583], ["Te", "6c", 0, 0, 0.1041], ["Te", "6c", 0, 0, 0.1458], ["Te", "6c", 0, 0, 0.2708], ["Te", "6c", 0, 0, 0.3125]], "relaxed_in": "r²SCAN+rVV10", "starting_structure": "a calculated one from the Open Quantum Materials Database"}, "values": {"filled_shells": {"V 3d": {"electrons_per_atom": 3.9, "centre_eV": -1.8, "lower_mark_eV": -4.6, "upper_mark_eV": -0.7}, "Te 5s": {"electrons_per_atom": 1.9, "centre_eV": -11.24, "lower_mark_eV": -12.3, "upper_mark_eV": -7.7}, "Te 5p": {"electrons_per_atom": 4.3, "centre_eV": -2.89, "lower_mark_eV": -5.0, "upper_mark_eV": -1.0}}, "states_at_the_fermi_level_per_eV_per_atom": 0.15, "mean_states_per_eV_per_atom_in_ranges_from_the_fermi_level": {"−1.5 to 0 eV": 0.87, "−0.3 to 0 eV": 0.13, "0 to 0.3 eV": 0.31, "0 to 1.5 eV": 0.65}, "shares_at_the_fermi_level_percent": {"V 3d": 56, "Te 5p": 40, "Te 5s": 1, "the rest": 4}, "states_at_the_fermi_level_per_eV_per_atom_of_its_element": {"V 3d": 0.24, "Te 5s": 0.001, "Te 5p": 0.088}}, "ground_state": {"method": "r²SCAN+rVV10", "program": "our DFT code", "energy_above_hull_meV_per_atom": 138, "magnetic_order": "antiferromagnetic", "kind_of_order_is_decided_in_this_method": false}, "notes_on_the_results": {"notes": ["Within 1.5 eV of the Fermi level the density of states, per eV and atom and averaged over about 0.1 eV, is highest (1.64) at −0.90 eV. It stays above half of that from −2.23 to −0.63 eV, which reaches beyond those 1.5 eV. Within 1.5 eV of the Fermi level it is lowest (0.13) at −0.10 eV.", "The remaining notes are on the crystal's structure and ground state.", "The crystal's relaxation moved far from the starting structure.", "The crystal's relaxation began in space group C222_1 with 12 atoms in the primitive cell, and ended within 0.03 Å of the higher symmetry of space group R-3m.", "The crystal lies 138 meV per atom above another structure of this formula, one built by analogy with a form of MnTe₂, in space group Pa-3.", "Another structure of this formula, one from the Materials Project in space group P-3m1, lies 34 meV per atom below the crystal.", "The magnetic order is undecided, since the lowest states are too close to rank with confidence.", "The ground state's bands, in r²SCAN+rVV10, touch or overlap only slightly, and that functional can close a real gap."]}, "run_times": {"this_property": ["Our DFT code, r²SCAN+rVV10 single point with density of states (12 atoms, 363 k-points, 1,323-point k-mesh for the density of states, spin-polarised): 11 min on 16 vCPUs (AMD EPYC)."]}}